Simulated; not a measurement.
{"formula": "Rb2NaMoF6", "space_group": "Fm-3m", "property": "quasiparticle band gap", "method": {"name": "G₀W₀ from r²SCAN, without phonons or spin–orbit coupling, but for the values that name the coupling", "program": "VASP 6.6.1", "known_error": "We have no test on such magnets, and in our tests on 16 magnetic insulators of 3d metals, G₀W₀ from r²SCAN missed the measured gap, mostly an optical one, by 0.35 eV on average and by 1.1 at worst, and was usually too narrow."}, "notes": ["The d orbitals of Mo are filled as in the ground state, but neither r²SCAN nor G₀W₀ has a U.", "The least direct gap is taken within one spin.", "Excitations within a partly filled d shell can absorb light far below this gap.", "VASP gives the quasiparticle levels, in the ground state's magnetic order, and our own scripts extrapolate them in k-points and basis and interpolate them between k-points.", "The remaining notes are on the crystal's structure and ground state.", "The gap in r²SCAN+U may be too narrow, but a U on Mo or W can also open a gap in a crystal that is really a metal.", "r²SCAN+U can choose the wrong magnetic order, or give one to a crystal that really has none."], "caution": "The crystal's structure or ground state is in some doubt; see the notes after the results.", "structure": {"cell": {"a": 8.618}, "sites": [["Rb", "8c", 0.25, 0.25, 0.25], ["Na", "4a", 0, 0, 0], ["Mo", "4b", 0.5, 0.5, 0.5], ["F", "24e", 0.2607, 0, 0]], "relaxed_in": "r²SCAN+U (U = 2.7 eV on Mo)", "starting_structure": "a measured one from the Crystallography Open Database"}, "values": {"band_gap_eV": 6.33, "gap_type": "indirect", "valence_top_at": "W", "conduction_bottom_at": "Γ", "least_direct_gap_eV": 6.5, "least_direct_gap_at": "Γ", "numerical_error_eV": 0.11, "band_gap_with_spin_orbit_eV": 6.27, "band_gap_in_r²SCAN_eV": 3.04, "distance_between_the_two_spins'_valence_tops_eV": 4.82, "distance_between_the_two_spins'_conduction_bottoms_eV": 0.15, "quasiparticle_weight_at_valence_top": 0.82, "quasiparticle_weight_at_conduction_bottom": 0.89}, "ground_state": {"method": "r²SCAN+U", "program": "our DFT code", "energy_above_hull_meV_per_atom": 0, "band_gap_eV": 4.61, "magnetic_order": "ferromagnetic", "kind_of_order_is_decided_in_this_method": false}, "notes_on_the_results": {"notes": ["Both edges belong to the majority spin.", "The valence top of the majority spin lies 4.82 eV above the other spin's, and the conduction bottom of the majority spin lies 0.15 eV below the other spin's. The two bottoms lie 0.25 eV apart in r²SCAN+U and 0.34 eV apart in r²SCAN (with the other spin's lower).", "By their charge within the atoms' spheres, the states at the top are 67% Mo d and 18% F p, and those at the bottom 9% F s. Those at the other spin's bottom are 9% F s. At the bottom and the other spin's bottom, most of the charge lies between the spheres. At the k-points that were calculated, the lowest empty level with 35% or more of its charge in d orbitals lies 0.17 eV above the bottom. It has 69% in them, with most on Mo. In r²SCAN a d level is the lowest. In these runs r²SCAN's own gap is 3.04 eV, and these two states lie 3.38 eV apart in it. The electrons' permittivity ε∞, in the RPA on r²SCAN's orbitals, is 2.1 on the finest mesh. The quasiparticles' weights Z are 0.82 at the top and 0.89 at the bottom.", "Convergence: meshes of 4 and 32 k-points, with the screening and the empty bands cut off at 100 eV, put the two edge states 5.79 eV apart. Extrapolating the mesh changes that by 0.00 eV, and extrapolating the basis by +0.54 eV. These steps are numerical, and only their sum is G₀W₀'s gap. The basis's effect was found on a coarse mesh, with cutoffs of up to 350 eV, and carried to these states by a fit on their orbitals. The gap's numerical error is about ±0.11 eV, mostly from the basis. The error of the conduction bottoms' distance is about ±0.06 eV.", "With spin–orbit coupling and the spins along c, the gap is 6.27 eV, the two spins' conduction bottoms lie 0.16 eV apart and the lowest empty d level lies 0.11 eV above the bottom. The shifts are those of like states in self-consistent r²SCAN+U, at the edges' k-points and others near them in energy. That run has a U of 4 eV, starts from the collinear filling of the d orbitals, and tries no other.", "The remaining notes are on the crystal's structure and ground state.", "The magnetic order is undecided, since the lowest states are too close to rank with confidence.", "The gap depends on the order: in r²SCAN+U and on the same k-points, another state, with opposed spins and no net moment, has a gap that is 0.12 eV wider."]}, "run_times": {"this_property": ["Our DFT code, r²SCAN+U single point with band energies (10 atoms, 6×6×6 k-mesh, bands at 2 k-points, spin-polarised): 10 s on 4 vCPUs (Intel Xeon)."]}}